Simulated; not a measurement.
{"formula": "Rb2CuBrF6", "space_group": "I4/mmm", "property": "band gap", "method": {"name": "HSE06, without phonons or spin–orbit coupling, but for the values that name the coupling", "program": "dft", "known_error": "In our tests on 80 compounds of Cu or Ag, HSE06 missed the measured gap by 0.35 eV on average, and was usually too narrow."}, "notes": ["Coordinates of k are in the reciprocal axes of the conventional cell."], "structure": {"cell": {"a": 6.524, "c": 8.53}, "sites": [["Rb", "4d", 0, 0.5, 0.25], ["Cu", "2a", 0, 0, 0], ["Br", "2b", 0, 0, 0.5], ["F", "4e", 0, 0, 0.2699], ["F", "8h", 0.1928, 0.1928, 0]], "relaxed_in": "r²SCAN", "starting_structure": "a calculated one from the Alexandria database"}, "values": {"band_gap_eV": 1.92, "gap_type": "indirect, but nearly direct", "valence_top_at": "zone-boundary point k = (0.5, 0.5, 0)", "conduction_bottom_at": "Γ", "least_direct_gap_eV": 1.93, "least_direct_gap_at": "zone-boundary point k = (0.5, 0.5, 0)", "band_gap_with_spin_orbit_eV": 1.82}, "ground_state": {"method": "r²SCAN", "program": "dft", "energy_above_hull_meV_per_atom": 63, "band_gap_eV": 1.05, "magnetic_order": "none"}, "notes_on_the_results": {"notes": ["The gap with spin–orbit coupling is HSE06's, less the 0.10 eV that the coupling takes from the gap in r²SCAN on this structure."]}, "run_times": {"this_property": ["HSE06 single point with band energies (10 atoms, 5×5×5 k-mesh, bands at 6 k-points): 24 s on 16 vCPUs (Intel Xeon).", "r²SCAN+SOC single point with band energies (10 atoms, 75 k-points, with a search for the band edges over many further k-points): 10 s on 16 vCPUs (Intel Xeon).", "Together these used 9.1 vCPU-minutes.", "Of these, the runs added for a study of the band edges with spin–orbit coupling (methods run: r²SCAN+SOC) used 2.7 vCPU-minutes.", "A calculation may also rest on runs that weren't added for it."]}}